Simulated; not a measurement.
{"material": "amorphous Si₆₄Mg₃₆ oxynitride with 34% N", "family": "silicate glasses and oxynitrides", "design": {"base": "Si", "second": "Mg", "second_percent": 36, "third": null, "third_percent": 0, "fourth": null, "fourth_percent": 0, "nitrogen": 34}, "nominal_atomic_percent": {"Mg": 14.99, "N": 19.84, "O": 38.52, "Si": 26.65}, "method": "One cell of this glass, which learned potentials quenched from the melt and DFT then relaxed. One cell's values scatter about the glass's. Springs kept the hot anions from pairing. So fast a quench leaves more disorder than a real glass has, and the composition may really crystallise or unmix. VASP then calculated the cells in r²SCAN+rVV10 at one k-point, without spin. A cell counts as relaxed if no force is over 0.15 eV/Å. A learned potential proposes how the ions follow a strain or a field, and directions in which it slides are pinned. That can leave one cell's modulus a fifth too high. The moduli are Voigt's averages, an upper bound. Neighbours are counted within 1.32 times the cation's usual distance to its three nearest anions, and their means are over the cations. The mean bond length averages each kind of bond's median. The formation energy is from the elements' crystals and molecules, whose runs had their own cutoff and k-meshes, with no correction. The electrons' responses are plain r²SCAN's. The spectrum is of independent electrons on a finer mesh, with the empty bands raised by HSE06's shift. Tauc's line is fitted where α is 30,000 to 200,000 per cm, and no gap is given where it ends well below the cells' lowest transitions. The index is at 633 nm, from ε∞ in a finite field, with that spectrum's dispersion.", "check_against_measurements": {"summary": "Against measurements on dense films and bulk glasses of oxides and oxynitrides, this method's mean error, and its root-mean-square error in a change, were: density 1% low and 5% (45 cases); Young's modulus 18% low and 21% (29 cases); index 1% high and 3% (34 cases); dielectric constant κ 3% low and 37% (76 cases); Tauc gap 13% low and 23% (31 cases, and 1 with no value). Over amorphous materials of all sorts, they were 1% high and 2% for 50 bond lengths, and 1% high and 13% for 53 coordination numbers. No formation energy or thermal conductivity was compared.", "properties": {"density": {"bar": "met", "least_change_taken_as_resolved": "12%"}, "Young's modulus": {"bar": "missed, with an error in a change of 21% (23% among films), against a bar of 11% and 64% for predicting no change", "least_change_taken_as_resolved": "26%"}, "refractive index": {"bar": "missed, with an error in a change of 4.1% among films, against a bar of 3.5% and 19% for predicting no change", "least_change_taken_as_resolved": "7%"}, "dielectric constant κ": {"bar": "missed, with an error in a change of 37% (45% among films), against a bar of 15% and 90% for predicting no change", "least_change_taken_as_resolved": "45%"}, "Tauc gap": {"bar": "missed, with an error in a change of 23%, against a bar of 9% and 39% for predicting no change", "least_change_taken_as_resolved": "26%"}, "mean bond length": {"bar": "missed, with an error in a change of 2.7% among films, against a bar of 2% and 22% for predicting no change", "least_change_taken_as_resolved": "4%"}, "mean coordination number": {"bar": "missed, with an error in a change of 13% (15% among films), against a bar of 10% and 69% for predicting no change", "least_change_taken_as_resolved": "17%"}}}, "atoms_in_the_cell": {"Mg": 15, "N": 20, "O": 39, "Si": 27}, "density_g_per_cm3": 2.707, "youngs_modulus_gpa": 115.368, "mean_coordination": 4.262, "mean_bond_length_angstrom": 1.838, "formation_energy_ev_per_atom": -2.27, "bulk_modulus_gpa": 76.633, "shear_modulus_gpa": 46.181, "failures": [], "structure_from_the_learned_potential": {"cubic_cell_side_angstrom": 10.791, "positions_angstrom": {"Mg": [[1.778, 1.403, 6.145], [3.211, 2.732, 8.317], [8.635, 4.316, 9.215], [5.286, 4.223, 0.392], [5.061, 10.027, 9.151], [10.649, 4.118, 4.813], [6.552, 6.427, 2.747], [2.738, 5.769, 8.893], [8.519, 5.731, 6.207], [0.752, 8.879, 5.373], [4.709, 10.097, 1.379], [10.344, 8.715, 8.776], [7.243, 10.693, 4.003], [8.44, 3.54, 2.679], [3.779, 5.786, 2.903]], "N": [[6.246, 3.163, 5.957], [10.723, 6.782, 1.341], [5.115, 8.137, 6.467], [5.889, 8.652, 10.588], [6.093, 0.521, 2.128], [6.51, 3.028, 1.487], [0.381, 6.737, 9.138], [2.399, 6.985, 7.271], [9.939, 3.092, 8.271], [0.418, 8.975, 3.35], [7.764, 1.365, 8.596], [10.703, 5.365, 6.611], [7.428, 2.109, 3.791], [6.623, 5.938, 5.112], [6.505, 3.769, 9.377], [4.884, 7.376, 3.699], [3.576, 2.287, 5.932], [7.082, 8.83, 5.019], [5.763, 0.337, 5.661], [8.575, 9.307, 9.627]], "O": [[5.025, 5.039, 7.227], [8.697, 1.762, 6.105], [1.292, 10.343, 6.515], [3.496, 9.554, 7.71], [3.519, 9.633, 2.759], [10.514, 10.557, 1.155], [1.577, 8.699, 0.869], [8.002, 9.312, 1.404], [3.397, 7.537, 10.247], [8.3, 5.539, 2.39], [6.716, 9.833, 7.823], [4.215, 4.63, 4.65], [8.318, 1.125, 0.636], [2.802, 8.547, 5.148], [7.626, 5.646, 7.993], [1.827, 4.119, 8.123], [0.598, 2.857, 6.073], [8.693, 4.124, 5.001], [1.678, 5.072, 10.774], [3.585, 10.139, 10.514], [9.661, 5.057, 0.015], [5.863, 1.15, 10.255], [4.516, 2.368, 3.41], [5.227, 6.109, 9.415], [2.35, 7.205, 2.88], [9.174, 0.043, 3.084], [5.31, 6.256, 1.147], [8.032, 7.032, 0.329], [1.439, 9.447, 9.186], [0.938, 0.993, 3.239], [3.591, 4.372, 1.679], [5.071, 1.769, 7.985], [1.611, 2.692, 1.216], [2.215, 1.114, 8.221], [10.445, 3.353, 2.956], [9.576, 0.056, 7.777], [3.597, 3.483, 10.131], [10.631, 8.026, 6.879], [2.068, 3.297, 3.796]], "Si": [[5.567, 4.738, 5.691], [5.179, 1.762, 6.271], [8.911, 10.644, 1.43], [1.033, 2.557, 2.729], [8.112, 10.458, 8.516], [3.55, 3.098, 4.475], [6.147, 9.601, 6.237], [2.061, 10.363, 7.936], [0.987, 7.911, 2.159], [9.122, 6.172, 1.175], [6.719, 1.451, 0.843], [7.593, 8.577, 10.766], [6.013, 2.086, 2.888], [6.337, 2.146, 8.982], [9.176, 1.727, 7.668], [0.679, 6.709, 7.397], [6.146, 5.149, 8.433], [2.504, 8.969, 10.409], [5.026, 7.207, 10.628], [5.95, 7.526, 5.07], [7.779, 2.795, 5.256], [0.4, 3.854, 7.369], [0.028, 10.496, 2.792], [3.435, 8.152, 6.681], [2.595, 3.822, 0.566], [0.324, 5.958, 10.585], [3.478, 8.339, 3.631]]}}, "structure_relaxed_by_dft": {"cubic_cell_side_angstrom": 10.754, "positions_angstrom": {"Mg": [[1.768, 1.387, 6.083], [3.201, 2.747, 8.248], [8.6, 4.301, 9.176], [5.256, 4.191, 0.388], [5.028, 10.039, 9.141], [10.615, 4.108, 4.783], [6.541, 6.411, 2.738], [2.707, 5.778, 8.874], [8.505, 5.722, 6.181], [0.742, 8.836, 5.372], [4.686, 10.051, 1.383], [10.299, 8.697, 8.738], [7.231, 10.657, 3.998], [8.413, 3.506, 2.671], [3.791, 5.777, 2.853]], "N": [[6.237, 3.154, 5.946], [10.676, 6.733, 1.352], [5.1, 8.116, 6.443], [5.856, 8.638, 10.593], [6.091, 0.497, 2.116], [6.496, 3.005, 1.474], [0.366, 6.714, 9.11], [2.372, 6.988, 7.253], [9.913, 3.094, 8.24], [0.408, 8.926, 3.355], [7.741, 1.37, 8.558], [10.661, 5.354, 6.567], [7.408, 2.086, 3.785], [6.619, 5.923, 5.073], [6.464, 3.763, 9.334], [4.878, 7.373, 3.681], [3.563, 2.302, 5.909], [7.079, 8.81, 5.017], [5.742, 0.339, 5.635], [8.532, 9.265, 9.601]], "O": [[5.004, 5.041, 7.187], [8.692, 1.739, 6.083], [1.289, 10.303, 6.49], [3.493, 9.545, 7.697], [3.462, 9.607, 2.738], [10.509, 10.531, 1.162], [1.544, 8.65, 0.867], [8.014, 9.249, 1.418], [3.374, 7.518, 10.222], [8.26, 5.493, 2.395], [6.674, 9.816, 7.819], [4.228, 4.623, 4.604], [8.297, 1.096, 0.603], [2.792, 8.531, 5.136], [7.61, 5.639, 7.96], [1.827, 4.134, 8.08], [0.598, 2.845, 6.038], [8.669, 4.109, 4.98], [1.668, 5.035, 10.734], [3.553, 10.123, 10.496], [9.613, 5.015, 0.016], [5.844, 1.125, 10.201], [4.502, 2.336, 3.395], [5.213, 6.112, 9.379], [2.339, 7.159, 2.886], [9.149, 0.051, 3.081], [5.272, 6.221, 1.155], [7.982, 6.981, 0.327], [1.421, 9.419, 9.155], [0.946, 0.984, 3.267], [3.577, 4.332, 1.667], [5.037, 1.755, 7.953], [1.617, 2.629, 1.196], [2.191, 1.139, 8.194], [10.407, 3.336, 2.92], [9.564, 0.05, 7.781], [3.59, 3.45, 10.074], [10.552, 8.0, 6.859], [2.06, 3.303, 3.77]], "Si": [[5.569, 4.728, 5.659], [5.158, 1.764, 6.244], [8.898, 10.601, 1.423], [1.035, 2.538, 2.713], [8.082, 10.428, 8.497], [3.545, 3.098, 4.442], [6.128, 9.576, 6.228], [2.049, 10.349, 7.917], [0.977, 7.867, 2.166], [9.078, 6.127, 1.178], [6.699, 1.429, 0.83], [7.559, 8.537, 10.747], [6.002, 2.059, 2.876], [6.309, 2.142, 8.937], [9.165, 1.721, 7.648], [0.658, 6.689, 7.372], [6.123, 5.15, 8.397], [2.475, 8.949, 10.383], [4.998, 7.188, 10.606], [5.947, 7.51, 5.052], [7.767, 2.772, 5.241], [0.403, 3.85, 7.329], [0.038, 10.451, 2.806], [3.424, 8.138, 6.667], [2.585, 3.779, 0.549], [0.314, 5.925, 10.55], [3.462, 8.315, 3.624]]}}, "run_times": ["melt and quench on the learned potential PET-MAD-S 1.6 (with VASP's single points, to correct its pressure), 6 runs (98 to 101 atoms): 3,503 to 6,251 s each on 4 vCPUs (Intel Xeon).", "r²SCAN+rVV10 relaxation in VASP, 6 runs (98 to 101 atoms): 179 to 387 s each on 16 vCPUs (AMD EPYC, Intel Xeon).", "r²SCAN response to a field in VASP, 4 runs (101 atoms): 445 to 802 s each on 16 vCPUs (AMD EPYC, Intel Xeon).", "r²SCAN+rVV10 force constants in VASP, 4 runs (101 atoms): 431 to 653 s each on 16 vCPUs (AMD EPYC).", "r²SCAN+rVV10 elastic constants in VASP, 6 runs (98 to 101 atoms): 452 to 756 s each on 16 vCPUs (AMD EPYC, Intel Xeon).", "HSE06 levels in VASP, 4 runs (101 atoms): 71 to 135 s each on 16 vCPUs (AMD EPYC, Intel Xeon).", "r²SCAN optical spectrum in VASP, 4 runs (101 atoms): 410 to 621 s each on 16 vCPUs (AMD EPYC, Intel Xeon)."]}